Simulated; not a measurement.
{"formula": "Na2ErWO4(PO4)", "space_group": "Ibca", "property": "relaxed structure and formation energy", "method": {"name": "r²SCAN", "program": "our DFT code", "known_error": "On compounds of trivalent lanthanides with 4f in the core in our tests, it missed measured volumes by 1.5% and five formation enthalpies by 0.1 eV per atom on average. Its competing phases and elements may have used any of our builds. Put on one zero, their energies agreed within 0.13 meV per atom in nine of ten, but about one magnetic run in fifty ended in another state."}, "notes": ["A learned potential took the relaxation's first steps, and DFT finished it. No distortion of lower symmetry was looked for, except any that an order of spins or orbitals brings, so the crystal may be unstable against one.", "The values with spin–orbit coupling rest on a further run, with no atom moved. All the others leave it out.", "The hull is built from a list of measured and predicted phases of these elements, in the same method. Most of those were relaxed by a learned potential and then loosely by DFT, which in a few left the potential's cell as it was.", "A label such as O1 counts that element's sites, in the structure's order.", "Our list of phases has no other structure of this formula, so none was compared.", "Er is calculated as trivalent, with its 4f electrons held in the core, so their moment and levels are left out. Its PAW file is pslibrary's, regenerated with an added f projector that was set by agreement with VASP.", "Holding 4f in the core leaves false steps in formation energy from one lanthanide to the next. In our tests against measurement, and relative to La₂O₃, the sesquioxides in plain r²SCAN are bound too weakly by 0.4 eV for each Pr, 0.25 for Nd and 0.1 for Sm, and too strongly by up to 0.1 for Tb to Er and 0.2 for Tm. Gd's and Lu's, with 4f in the valence, are 0.15 and 0.2 too weak on that scale. The steps are smaller in alloys. The energy above the hull mostly cancels these steps. A frozen 4f shell overstates the lanthanides' contraction. In our r²SCAN tests against measured cells, insulators' volumes were typically 2% too large with Pr or Nd and 1 to 2% too small with Dy to Tm, against 0.5% too large with Y, La or Lu.", "The gap in r²SCAN is usually too narrow, but the 4f levels that are left out, above all Pr's and Tb's, can really lie inside a wide gap, and make the real one narrower still.", "Its values with spin–orbit coupling are our DFT code's without it, plus the changes that VASP finds in r²SCAN, since our DFT code can't add it with our PAW files that hold 4f electrons in the core."], "values": {"formation_energy_eV_per_atom": -2.777, "energy_above_hull_meV_per_atom": 23, "band_gap_eV": 5.37, "gap_is_direct": true, "least_direct_gap_eV": 5.37, "density_g_per_cm3": 5.02, "volume_Å3_per_atom": 14.16, "magnetic_order_without_4f_moments": "none", "formation_energy_with_spin_orbit_eV_per_atom": -2.767, "band_gap_with_spin_orbit_eV": 5.32, "least_direct_gap_with_spin_orbit_eV": 5.32, "dimensions_of_bonding": 3, "is_polar": false, "nearest_neighbours_Å": {"P–O": 1.53, "W–O": 1.77, "Er–O": 2.24, "Na–O": 2.27}, "neighbours": {"Na": "6 O at 2.27 to 2.94 Å [1 more O at 3.31 Å]", "Er": "8 O at 2.24 to 2.40 Å", "W": "4 O (2 at 1.77 and 2 at 1.79 Å) [WO₄ tetrahedron]", "P": "4 O (2 at 1.53 and 2 at 1.54 Å)", "O1": "1 W at 1.77 Å and 2 Na at 2.27 and 2.63 Å", "O2": "1 P at 1.54 Å, 2 Er at 2.24 and 2.40 Å and 1 Na at 2.92 Å", "O3": "1 W at 1.79 Å, 1 Er at 2.25 Å and 1 Na at 2.94 Å", "O4": "1 P at 1.53 Å, 2 Na at 2.35 and 2.44 Å and 1 Er at 2.39 Å"}, "shortest_distances_of_other_pairs_Å": {"Na–P": 3.24, "Na–Er": 3.6, "Na–Na": 3.66, "Na–W": 3.69, "Er–W": 3.71, "Er–Er": 3.81}, "lowest_mixture_of_other_formulas": [{"formula": "Na2WO4", "space_group": "Fd-3m", "share_of_atoms": 0.538, "formation_energy_eV_per_atom": -2.339, "structure_is_from": "the Materials Project"}, {"formula": "ErPO4", "space_group": "I4_1/amd", "share_of_atoms": 0.462, "formation_energy_eV_per_atom": -3.337, "structure_is_from": "the Materials Project"}], "energy_above_that_mixture_meV_per_atom": 23}, "structure": {"cell": {"a": 6.818, "b": 12.01, "c": 17.979}, "sites": [["Na", "16f", 0.0056, 0.055, 0.1543], ["Er", "8d", 0.25, 0.321, 0], ["W", "8e", 0, 0.25, 0.323], ["P", "8d", 0.25, 0.068, 0], ["O", "16f", 0.0402, 0.1292, 0.769], ["O", "16f", 0.0737, 0.1481, 0.0066], ["O", "16f", 0.2127, 0.2269, 0.3795], ["O", "16f", 0.2405, 0.0083, 0.5683]], "relaxed_in": "r²SCAN", "before_relaxation": {"source": "a calculated one from the Materials Project", "space_group": "Ibca", "cell": {"a": 6.904, "b": 12.195, "c": 18.26}, "sites": [["Na", "16f", 0.0105, 0.0607, 0.1532], ["Er", "8d", 0.25, 0.3226, 0], ["W", "8e", 0, 0.25, 0.3231], ["P", "8d", 0.25, 0.0695, 0], ["O", "16f", 0.044, 0.13, 0.7677], ["O", "16f", 0.0749, 0.1494, 0.0081], ["O", "16f", 0.2124, 0.2239, 0.3805], ["O", "16f", 0.235, 0.0066, 0.5676]]}}, "notes_on_the_results": {"notes": ["Through its 6 O, Na shares a face with 1 Er, edges with 1 Na and 1 P, and corners with 2 Na (Na–O–Na 99°), 2 Er, 3 W and 1 P. Through its 8 O, Er shares faces with 2 Na, edges with 2 Er and 2 P, and corners with 4 Na, 2 W and 2 P. Through its 4 O, W shares corners with 6 Na and 2 Er. Through its 4 O, P shares edges with 2 Na and 2 Er, and corners with 2 Na and 2 Er.", "The formation energy is relative to bcc Na, hcp Er (taken without spin, though weak 5d moments would lower that metal by about 20 meV per atom in r²SCAN with 4f frozen), bcc W, black P (measured enthalpies usually start from red P or else from white P, which lies higher) and O₂ molecules.", "The relaxed crystal is itself among the listed phases, one from the Materials Project, and the Materials Project or the COD lists a sample in its space group.", "No moments survive from a start with parallel spins.", "The band gap is direct, at the zone-boundary point k = (0, 0, 1). Here k is in the reciprocal axes of the conventional cell.", "In VASP's r²SCAN, the gap with spin–orbit coupling is 5.31 eV, against 5.36 eV without it."]}, "run_times": {"relaxation_and_ground_state": ["The learned potential PET-OMat, first guess at the structure, which DFT may not use (52 atoms): 17 s on 4 vCPUs (AMD EPYC).", "Our DFT code, r²SCAN single point, 2 runs (52 atoms): 19 s (72 k-points) and 20 s (16 k-points, spin-polarised) on 16 vCPUs (AMD EPYC).", "Our DFT code, r²SCAN relaxation (52 atoms, 16 k-points, 6 steps): 19 s on 16 vCPUs (AMD EPYC).", "Our DFT code, r²SCAN single point with band energies, 2 runs (52 atoms, 16 k-points): 16 s (bands at 14 k-points) and 28 s (bands at 36 k-points) on 16 vCPUs (AMD EPYC)."]}}